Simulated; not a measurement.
{"formula": "Cs2LiMnBr6", "space_group": "P-3m1", "property": "relaxed structure and formation energy", "method": {"name": "r²SCAN+U+rVV10 (U = 1.7 eV on Mn)", "program": "dft", "known_error": "On oxides and halides with a U in our tests, it missed measured formation enthalpies by 0.03 eV per atom and volumes by 2% on average. Its competing phases and elements may have used any of our builds. Put on one zero, their energies agreed within 0.13 meV per atom in nine of ten, but about one magnetic run in fifty ended in another state."}, "notes": ["A learned potential took the relaxation's first steps, and DFT finished it. No distortion of lower symmetry was looked for, except any that an order of spins or orbitals brings, so the crystal may be unstable against one.", "The hull is built from a list of measured and predicted phases of these elements, in the same method. Most of those were relaxed by a learned potential and then loosely by DFT, which in a few left the potential's cell as it was.", "The energies of the metals with a U, and of O₂, F₂ and Cl₂, each have a shift that is fitted to measured formation enthalpies.", "The states at the Fermi level are averaged over about 0.1 eV.", "The formation energy is relative to bcc Cs, bcc Li, Mn's fitted energy and solid Br₂.", "Our list of phases has no other structure of this formula, so none was compared.", "r²SCAN+U+rVV10 can choose the wrong magnetic order, or give one to a crystal that really has none."], "caution": "Some of these results are doubtful; see the notes after them.", "values": {"formation_energy_eV_per_atom": -1.587, "energy_above_hull_meV_per_atom": 8, "band_gap_eV": 0.0, "states_at_fermi_level_per_eV_per_atom": 0.26, "unenhanced_sommerfeld_coefficient_mJ_per_K2_per_mol_of_atoms": 0.6, "density_g_per_cm3": 4.38, "volume_Å3_per_atom": 30.58, "magnetic_order": "ferromagnetic", "kind_of_order_is_decided_in_this_method": false, "net_moment_μB_per_formula_unit": 4.0, "dimensions_of_bonding": 3, "is_polar": false, "nearest_neighbours_Å": {"Mn–Br": 2.59, "Li–Br": 2.69, "Cs–Br": 3.72}, "neighbours": {"Cs": "12 Br (6 at 3.72, 3 at 3.80 and 3 at 3.95 Å) [CsBr₁₂ anticuboctahedron]", "Li": "6 Br at 2.69 Å [LiBr₆ octahedron, angles 85 to 95°]", "Mn": "6 Br at 2.59 Å [MnBr₆ octahedron]", "Br": "1 Mn at 2.59 Å, 1 Li at 2.69 Å and 4 Cs (2 at 3.72, 1 at 3.80 and 1 at 3.95 Å)"}, "shortest_distances_of_other_pairs_Å": {"Li–Mn": 3.2}, "lowest_mixture_of_other_formulas": [{"formula": "CsMnBr3", "space_group": "P6_3/mmc", "share_of_atoms": 0.5, "formation_energy_eV_per_atom": -1.643, "structure_is_from": "the Materials Project"}, {"formula": "CsBr3", "space_group": "Pnma", "share_of_atoms": 0.2, "formation_energy_eV_per_atom": -1.102, "structure_is_from": "the Materials Project"}, {"formula": "Cs3Li2Br5", "space_group": "Imm2", "share_of_atoms": 0.167, "formation_energy_eV_per_atom": -1.931, "structure_is_from": "the Materials Project"}, {"formula": "LiBr", "space_group": "Fm-3m", "share_of_atoms": 0.133, "formation_energy_eV_per_atom": -1.736, "structure_is_from": "the Materials Project"}], "energy_above_that_mixture_meV_per_atom": 8}, "structure": {"cell": {"a": 7.432, "c": 6.393}, "sites": [["Cs", "2d", "1/3", "2/3", 0.251], ["Li", "1a", 0, 0, 0], ["Mn", "1b", 0, 0, 0.5], ["Br", "6i", 0.1633, 0.8367, 0.7365]], "relaxed_in": "r²SCAN+U+rVV10 (U = 1.7 eV on Mn)", "before_relaxation": {"source": "a calculated one, made by putting other elements into a structure from the Materials Project or the Crystallography Open Database and relaxing it with the learned potential PET-OMat", "space_group": "P-3m1", "cell": {"a": 7.708, "c": 6.541}, "sites": [["Cs", "2d", "1/3", "2/3", 0.2655], ["Li", "1a", 0, 0, 0], ["Mn", "1b", 0, 0, 0.5], ["Br", "6i", 0.1562, 0.8438, 0.7313]]}}, "notes_on_the_results": {"notes": ["Another state ties with parallel spins, which are shown by convention.", "Through its 6 Br, Li shares faces with 2 Mn. Through its 6 Br, Mn shares faces with 2 Li. That count leaves out Cs.", "The relaxed crystal is itself among the listed phases, one from Alexandria.", "The magnetic order is undecided, since the lowest states are too close to rank with confidence.", "The Mn ions lie on a symmetry axis and, by a rough count from the net moment, may have their d level partly filled. Uniform strains that split it led to no clearly lower state, but no run started from a Jahn–Teller distortion that alternates from ion to ion. So r²SCAN+U+rVV10 could have missed a gap that needs such a distortion, or an order of the orbitals or charges.", "Occupations of the d shells' natural orbitals, out of 1 for each spin, with U = 1.7 eV on Mn: Mn, majority 1.00 × 3, 0.89 × 2 and minority 0.16 × 2, 0.04 × 3.", "The electrons with a U may settle in several states, and this is the lowest that a search found in this cell.", "It has no gap, as the valence and conduction bands overlap, by at least 0.36 eV.", "The crystal comes out as a metal with its U, which suits insulators: a U favours moments, and an order of charges or orbitals that would open a gap can be missed."]}, "run_times": {"relaxation_and_ground_state": ["r²SCAN+U+rVV10 single point, 18 runs (10 atoms, spin-polarised): from 8 s (18 k-points, light settings) to 25 s (36 k-points) on 4 vCPUs, summing to 4.7 min.", "r²SCAN+U+rVV10 single point, 6 runs (spin-polarised): from 6 s (20 atoms, 36 k-points, light settings) to 46 s (40 atoms, 24 k-points, light settings) on 16 vCPUs, summing to 2.6 min.", "r²SCAN+U+rVV10 search for the lowest filling of the orbitals, 2 runs (10 atoms, 9 k-points, spin-polarised, light settings): 17 to 20 s each on 4 vCPUs (Intel Xeon).", "r²SCAN+U+rVV10 relaxation (10 atoms, 150 k-points, spin-polarised, 6 steps): 13 s on 16 vCPUs (Intel Xeon).", "r²SCAN+U+rVV10 single point with band energies, 2 runs (10 atoms, 384 k-points, spin-polarised): 20 s (bands at 23 k-points) and 39 s (bands at 116 k-points) on 16 vCPUs (Intel Xeon).", "Together these used 81 vCPU-minutes."]}}